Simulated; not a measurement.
{"film": "amorphous In–Zn oxide (In:Zn = 2:1)", "defect": "one H in an oxygen vacancy", "method": "Plane-wave PAW DFT in VASP 6.6.1, with the potentials In_d, Ga_d_GW, Zn, O and H, at 450 eV, in a periodic amorphous cell of about 72 metal atoms, made self-consistent at the one k-point (¼, ¼, ¼). Each run begins with a rough one in PBEsol, which in a charged cell gives a BRMIX warning, as it starts from neutral atoms. Every run is a single point at a structure that r²SCAN relaxed in our DFT code, in a cell that a learned potential had quenched. A defect's structure is a minimum from a search about one site. It needn't be the lowest there, nor its charge the stable one. The cell has one defect for about 100 O, and a uniform background cancels any charge. Its O are matched to the perfect film's by the least movement, which also names any vacant site, and a distance from the defect is from the nearest of that site and its H. r²SCAN and LAK are meta-GGAs, and HSE06 is a screened hybrid. A quadrupole coupling, as NMR sees it, is C_Q = eQV_zz/h, where V_zz is the largest principal value in size of the electric field gradient at the nucleus, with the atoms at rest and no spin. η is that tensor's asymmetry, from 0 to 1, and near 1 the sign of C_Q means little. Q is 2.85783 for ²H, −25.58 for ¹⁷O, 772 for ¹¹⁵In, 107 for ⁷¹Ga and 122 for ⁶⁷Zn, in mb (Pyykkö, Mol. Phys. 116, 1328, 2018), the last good to 8%. The cores are frozen, so their polarisation is left out. The atoms described are any H, any hydroxyl's O, the nearest metal to any H on metal and, where electrons are trapped, the nearby metal or pair of metals whose spheres gain most s electrons in r²SCAN. Beside an H, those must also match the metals that hold the electrons in our DFT code. If that leaves no O or no metal, the most changed one is added, which is that within 4 Å whose 1s level the defect moves most, up or down. In, Ga and Zn count as bonded to O within 2.65, 2.35 and 2.5 Å, and to H within 2.45, 2.2 and 2.25, and H to O within 1.3.", "film's_making": "The film is modelled by 8 cubic, periodic and stoichiometric cells of 168 atoms, with no surface and no hydrogen of their own. A learned potential cooled each from a melt, at 30 K/ps from 1,900 to 700 K, at no pressure. Most compositions were cooled more slowly, but those like this one then tend to crystallise. r²SCAN relaxed the cells to zero pressure, though a cube keeps a shear stress of about 1 GPa, and aged them: it put a vacancy (neutral, and +2) or a proton at each O, or a hydride beside each metal atom, relaxed, undid that and relaxed again, and kept any form that was over 0.04 eV lower with no O–O or metal–metal bond. A wider search can still find lower ones. A sputtered or ALD film isn't made so, and its structure may differ.", "known_errors": "Against PySCF's r²SCAN with all electrons in 11 small molecules, the gradients at In, Ga and Zn were on average 10 to 12% too small with the usual potentials, and 2 to 4% with semicore ones, which free the next s and p shells. With either they were about 4% too small at O, and 3% too large at H. In four cells of amorphous InGaZnO₄, semicore potentials raised In's by 10%, Ga's by 9% and Zn's by 4%. No value here is corrected for that. In five defects' cells with the usual potentials, a cutoff of 600 eV or four k-points moved an element's in r²SCAN by under 1% on average. No larger cell was tried, and no second code has repeated a film.", "lab_check": "Against seven measured couplings of Zn, Ga and O in crystalline oxides and hydroxides, r²SCAN's median miss was 20%, which misses our bar of 15%, LAK's 20% and HSE06's 18%. r²SCAN's were 20 to 26% too small at three Ga, 43% at the one Zn, and up to 17% too large at three O. With semicore potentials, which we tried afterwards, its median miss was 18%. We found none at In or H, or in a film.", "series": "Quadrupole couplings: single H atoms in oxygen vacancies in amorphous In–Zn oxide (In:Zn = 2:1)", "cell": {"name": "cell 3, site 147", "atoms_with_no_defect": "In48 Zn24 O96", "side_Å": 13.03, "film's_density_g/cm³": 6.48}, "charge": "+1", "hydrogen_is": "H on metal", "metals_about_the_vacant_site_in_the_perfect_film": "In3Zn", "atoms_within_4_Å_of_the_defect_or_described_below,_by_their_numbers_in_this_cell,_xyz_in_Å": "the vacant site: -0.64 0.10 -0.27; H 167: 0.00 0.00 0.00; In 1: 1.64 0.18 -0.72; O 89: -1.71 1.42 -1.11; In 11: -0.14 -1.94 0.85; O 103: -1.12 -2.13 -0.98; In 32: -1.03 2.27 0.70; O 77: 1.58 -1.08 1.70; Zn 55: -3.15 0.23 -1.34; O 104: 0.87 1.79 -2.06; O 98: 0.27 1.67 2.31; In 22: -0.84 -1.17 -2.86; O 142: 1.28 -0.90 -2.60; O 133: -1.92 -1.34 2.09; O 97: 2.64 1.94 0.13; In 19: -1.12 2.18 -2.99; O 136: 1.51 -3.24 0.08; O 83: -3.10 -1.19 -2.55; O 87: 3.50 -0.77 -0.40; In 5: 1.52 0.14 3.33; O 166: -4.26 0.47 0.16; In 47: -3.51 0.13 2.05; O 164: -2.47 1.94 2.36; Zn 63: 1.81 2.84 1.80; Zn 68: -2.71 -3.04 -1.44; O 86: -0.55 0.48 -4.24", "about_this_form": ["This form is a minimum in r²SCAN, but not in HSE06. Relaxing it in HSE06 in our DFT code led to another structure, with a move of 0.7 Å and a formation energy about 0.1 eV lower. All values here, HSE06's included, are at r²SCAN's structure.", "The film doesn't go back once this defect is undone, so its changes include a lasting rearrangement."], "nuclei": [{"nucleus": "²H of atom 167", "is": "an H on metal", "neighbours_(and_how_many_O_each_metal_has)": "In at 1.80 Å (4 O), In at 2.12 Å (5 O); nearest O at 2.48 and 2.56 Å", "C_Q_MHz": {"r²SCAN": 0.044, "LAK": 0.045, "HSE06": 0.045}, "η": {"r²SCAN": 0.6, "LAK": 0.62, "HSE06": 0.61}}, {"nucleus": "¹⁷O of atom 77", "is": "the most changed O within 4 Å", "neighbours_(and_how_many_O_each_metal_has)": "In at 2.04 Å (5 O), In at 2.10 Å (5 O), In at 2.20 Å (5 O)", "from_the_defect_Å": 2.56, "in_the_perfect_film": "In at 2.11 Å (5 O), In at 2.13 Å (5 O), In at 2.32 Å (5 O), In at 2.33 Å (6 O)", "moved_from_there_Å": 0.34, "in_the_perfect_film_in_r²SCAN": {"C_Q_MHz": 2.24, "η": 0.98}, "C_Q_MHz": {"r²SCAN": 3.99, "LAK": 3.63, "HSE06": 4.24}, "η": {"r²SCAN": 0.33, "LAK": 0.31, "HSE06": 0.35}}, {"nucleus": "¹¹⁵In of atom 1", "is": "the nearest metal to an H on metal", "neighbours": "O at 2.11, 2.20, 2.20 and 2.23 Å; H at 1.80 Å; nearest metal In at 3.14 Å", "from_the_defect_Å": 1.8, "in_the_perfect_film": "O at 2.16, 2.16, 2.20, 2.22, 2.25 and 2.33 Å; nearest metal In at 3.11 Å", "moved_from_there_Å": 0.14, "in_the_perfect_film_in_r²SCAN": {"C_Q_MHz": -136, "η": 0.99}, "C_Q_MHz": {"r²SCAN": -233, "LAK": -233, "HSE06": -242}, "η": {"r²SCAN": 0.31, "LAK": 0.3, "HSE06": 0.29}}], "other_atoms_within_4_Å": {"columns": "the atom (and its neighbours), its distance from the defect in Å, C_Q in MHz in the perfect film in r²SCAN, the same here in r²SCAN, LAK and HSE06, and η here in r²SCAN", "rows": ["O 89 (In2Zn, was In3Zn) 1.90 1.47 5.38 5.05 5.62 0.83", "In 11 (5 O and 1 H, was 5 O) 2.12 -145 -176 -176 -187 0.09", "O 103 (In2Zn, was In3Zn) 2.39 2.11 4.77 4.35 5.06 0.42", "In 32 (5 O, was 6 O) 2.41 136 -175 -175 -186 0.48", "Zn 55 (3 O, was 4 O) 2.73 47.7 53.6 54.6 54.5 0.23", "O 104 (In4) 2.86 -1.93 1.49 1.44 -1.58 0.97", "O 98 (In3Zn) 2.87 2.22 -3.16 -3.00 -3.30 0.83", "In 22 (5 O) 2.89 -240 171 170 182 0.84", "O 142 (In3Zn) 3.03 -1.13 1.59 1.48 1.65 0.49", "O 133 (In3Zn) 3.04 -1.31 -1.25 -1.08 -1.47 0.29", "O 97 (In3Zn) 3.28 2.84 2.26 2.12 2.43 0.85", "In 19 (6 O) 3.47 -225 -193 -192 -204 0.73", "O 136 (In3, was In2Zn) 3.57 5.28 4.00 3.70 4.20 0.93", "O 83 (In2Zn2) 3.60 -3.29 -3.08 -2.88 -3.25 0.91", "O 87 (In4) 3.61 1.79 1.91 1.83 1.97 0.80", "In 5 (5 O) 3.66 -144 97 96 101 0.91", "O 166 (In2Zn2) 3.67 2.06 2.50 2.37 2.65 0.50", "In 47 (5 O) 3.69 171 165 164 174 0.99", "O 164 (In4) 3.70 1.94 1.93 1.84 2.01 0.46", "Zn 63 (5 O) 3.82 10.3 12.3 12.8 12.3 0.82", "Zn 68 (4 O) 3.94 41.6 44.9 45.9 45.4 0.60", "O 86 (In4) 4.00 -3.03 -3.58 -3.43 -3.75 0.81"]}, "run_times": ["r²SCAN ground state, with core levels and field gradients, in VASP, 2 runs (168 atoms): 661 to 779 s each on 16 vCPUs (AMD EPYC, Intel Xeon).", "LAK ground state, with core levels and field gradients, in VASP (168 atoms): 898 s on 16 vCPUs (AMD EPYC).", "HSE06 ground state, with core levels and field gradients, in VASP (168 atoms): 3,192 s on 16 vCPUs (AMD EPYC)."]}